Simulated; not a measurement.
{"formula": "C18H12N4", "space_group": "P-1", "property": "relaxed structure and formation energy", "method": {"name": "r²SCAN+rVV10", "program": "dft", "known_error": "On molecular and organic crystals with hydrogen in our tests, none with a Hubbard U, it put 14 formation energies 0.1 eV per atom below their measured enthalpies, and made volumes 5% too small, on average. Its competing phases and elements may have used any of our builds. Put on one zero, their energies agreed within 0.13 meV per atom in nine of ten, but about one magnetic run in fifty ended in another state."}, "notes": ["The hull is built from a list of measured and predicted phases of these elements, in the same method. Most of those were relaxed by a learned potential and then loosely by DFT, which in a few left the potential's cell as it was.", "The formation energy leaves out zero-point energy, which matters with so much hydrogen.", "The cohesive energy is relative to free atoms, and not to free molecules.", "An organic compound can lie far above the hull and still keep, since its bonds change only over high barriers.", "The groups are judged by their atoms' distances, and leave out bonds to metals.", "A label such as C1 counts that element's sites, in the structure's order.", "The formation energy is relative to graphite, H₂ molecules and N₂ molecules.", "Our list of phases has no other structure of this formula, so none was compared."], "caution": "Some of these results are doubtful; see the notes after them.", "values": {"formation_energy_eV_per_atom": 0.117, "energy_above_hull_meV_per_atom": 289, "cohesive_energy_eV_per_atom": 5.35, "band_gap_eV": 1.62, "gap_is_direct": true, "least_direct_gap_eV": 1.62, "density_g_per_cm3": 1.33, "volume_Å3_per_atom": 10.43, "magnetic_order": "none", "covalent_groups_of_non_metals_per_formula_unit": {"C18H12N4": 1}, "dimensions_of_bonding": 0, "is_polar": false, "nearest_neighbours_Å": {"C–H": 1.08, "C–N": 1.16, "C–C": 1.38}, "neighbours": {"C1": "1 N at 1.16 Å and 1 C at 1.43 Å (N–C–C 174°)", "C2": "1 N at 1.37 Å and 2 C at 1.38 and 1.43 Å", "C3, C4, C5, C7 and C8": "1 H at 1.08 to 1.09 Å and 2 C at 1.38 to 1.40 Å (C–C–C 120 to 121°)", "C6": "1 H at 1.10 Å, 1 N at 1.29 Å and 1 C at 1.44 Å (N–C–C 123°)", "C9": "3 C (2 at 1.40 and 1 at 1.44 Å)", "H1, H2, H3, H4, H5 and H6": "1 C at 1.08 to 1.10 Å", "N1": "1 C at 1.16 Å", "N2": "2 C at 1.29 and 1.37 Å (120° apart)"}, "lowest_mixture_of_other_formulas": [{"formula": "C", "share_of_atoms": 0.529}, {"formula": "NH3", "space_group": "P2_13", "share_of_atoms": 0.471, "formation_energy_eV_per_atom": -0.365, "structure_is_from": "the Materials Project"}], "energy_above_that_mixture_meV_per_atom": 289}, "measured": ["Measured at 295 K: a = 6.389 Å, b = 7.608 Å, c = 8.311 Å, α = 103.96°, β = 91.67° and γ = 102.97° (Akerman and Maher, Acta Crystallographica E, 2012; COD 2233778). The relaxed volume is 6.8% smaller. In the measured cell, the relaxed fractional coordinates put every atom but H within 0.10 Å of its measured place, and every H within 0.27 Å. A measured place of H is often rough, above all where it was found with X-rays, which hardly see H and put it too near the atom that it is bonded to. One C atom's nearest N in the measured crystal lies at 1.13 Å, and in the relaxed one those two lie 1.16 Å apart. Either the calculation or the measurement may be at fault, since published coordinates are often much less sure than the cell.", "Measured: volume 11.19 Å³/atom (295 K, diffraction)."], "structure": {"cell": {"a": 6.332, "b": 7.511, "c": 8.005, "alpha": 104.23, "beta": 92.85, "gamma": 104.63}, "sites": [["C", "2i", 0.0171, 0.2025, 0.4027], ["C", "2i", 0.0511, 0.9285, 0.495], ["C", "2i", 0.1911, 0.311, 0.9309], ["C", "2i", 0.2711, 0.4343, 0.8304], ["C", "2i", 0.2769, 0.157, 0.9307], ["C", "2i", 0.3054, 0.776, 0.3809], ["C", "2i", 0.4377, 0.4045, 0.7304], ["C", "2i", 0.4419, 0.1255, 0.8298], ["C", "2i", 0.4755, 0.7502, 0.2717], ["H", "2i", 0.0627, 0.3342, 1.0112], ["H", "2i", 0.2034, 0.5528, 0.8291], ["H", "2i", 0.2125, 0.0618, 1.0097], ["H", "2i", 0.2563, 0.6706, 0.4549], ["H", "2i", 0.505, 0.502, 0.6542], ["H", "2i", 0.4925, 0.9954, 0.1743], ["N", "2i", 0.0567, 0.316, 0.3254], ["N", "2i", 0.2134, 0.913, 0.39]], "relaxed_in": "r²SCAN+rVV10", "before_relaxation": {"source": "a measured one from the Crystallography Open Database", "space_group": "P-1", "cell": {"a": 6.389, "b": 7.608, "c": 8.311, "alpha": 103.96, "beta": 91.67, "gamma": 102.97}, "sites": [["C", "2i", 0.0179, 0.2027, 0.4074], ["C", "2i", 0.0504, 0.9299, 0.4946], ["C", "2i", 0.1932, 0.3047, 0.9287], ["C", "2i", 0.2671, 0.4254, 0.8351], ["C", "2i", 0.2799, 0.1539, 0.9241], ["C", "2i", 0.3065, 0.7788, 0.3786], ["C", "2i", 0.4314, 0.3984, 0.7353], ["C", "2i", 0.4427, 0.1243, 0.824], ["C", "2i", 0.4787, 0.7535, 0.271], ["H", "2i", 0.0829, 0.3241, 0.9965], ["H", "2i", 0.2068, 0.5265, 0.8383], ["H", "2i", 0.2285, 0.072, 0.9887], ["H", "2i", 0.2608, 0.693, 0.4408], ["H", "2i", 0.4824, 0.4818, 0.672], ["H", "2i", 0.4998, 0.9785, 0.1798], ["N", "2i", 0.0604, 0.3124, 0.3347], ["N", "2i", 0.216, 0.9142, 0.3909]]}}, "notes_on_the_results": {"notes": ["DFT reaches this structure both by itself and after a learned potential has taken the relaxation's first steps. No distortion of lower symmetry was looked for, except any that an order of spins or orbitals brings, so the crystal may be unstable against one.", "Its volume ends 7% smaller than in the measured structure from which it began. The calculation leaves out thermal and zero-point expansion.", "The strongest bonds, judged by their lengths, form separate C₁₈H₁₂N₄ groups, and the shortest contact between those is H–H at 2.37 Å. Between atoms other than H it is C–N at 3.30 Å.", "No moments survive from a start with parallel spins.", "The band gap is direct, at the zone-boundary point k = (0, 0, 0.5). Here k is in the reciprocal axes of the conventional cell.", "In our tests on crystals of molecules, so narrow a gap in r²SCAN+rVV10 was typically 25 to 40% narrower than HSE06's, which may itself be too narrow."]}, "run_times": {"relaxation_and_ground_state": ["The learned potential PET-MAD, first guess at the structure, which DFT may not use (34 atoms): 29 s on 4 vCPUs (AMD EPYC).", "r²SCAN+rVV10 single point, 2 runs (34 atoms, spin-polarised): 8 s (24 k-points) and 13 s (36 k-points) on 16 vCPUs (AMD EPYC).", "r²SCAN+rVV10 relaxation, 5 runs (34 atoms): from 12 s (18 k-points, 8 steps) to 21 s (24 k-points, 13 steps) on 16 vCPUs (AMD EPYC), summing to 73 s.", "r²SCAN+rVV10 single point with band energies, 2 runs (34 atoms, 36 k-points): 7 s (bands at 7 k-points) and 12 s (bands at 116 k-points) on 16 vCPUs (AMD EPYC).", "Together these used 32 vCPU-minutes."]}}